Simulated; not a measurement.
{"material": "amorphous Ni₃₆Ir₂₈Al₂₀P₁₆", "nominal_atomic_percent": {"Al": 20.0, "Ir": 28.0, "Ni": 36.0, "P": 16.0}, "how_its_cells_were_made": "The learned potential PET-MAD-S 1.6 cooled 6 melts of about 100 atoms (starting temperature 2000 to 2200 K) at 22 to 24 K/ps, with its pressure corrected to DFT's, to 45% of their starting temperature, and then to 300 K in a few ps. VASP, in r²SCAN at one k-point, without spin, then relaxed each glass's atoms and volume at 0 K. So fast a quench leaves more disorder than a real glass has, and the composition may really crystallise or unmix.", "cell": "Number 5 of 6. One cell's values scatter about the glass's.", "atoms_in_the_cell": {"Al": 20, "Ir": 28, "Ni": 36, "P": 16}, "structure": {"method": "A learned potential's quench, relaxed in r²SCAN by VASP.", "cubic_cell_side_angstrom": 10.921, "positions_angstrom": {"Al": [[2.46, 1.2, 1.88], [7.69, 8.63, 10.2], [9.17, 3.81, 2.79], [2.68, 6.28, 3.43], [0.99, 4.8, 5.49], [5.38, 0.63, 2.22], [2.77, 9.69, 10.5], [8.39, 10.58, 8.15], [2.54, 6.9, 6.34], [10.58, 8.16, 10.71], [4.84, 2.73, 4.46], [3.79, 1.95, 8.62], [5.35, 9.25, 4.23], [6.14, 2.57, 0.39], [2.25, 4.19, 1.11], [10.26, 5.54, 0.7], [2.72, 2.5, 5.96], [9.66, 6.35, 7.26], [4.72, 5.78, 7.58], [0.58, 10.47, 9.28]], "Ir": [[9.26, 10.49, 10.57], [6.77, 2.96, 2.89], [3.65, 9.68, 1.93], [1.15, 10.23, 5.01], [0.11, 5.69, 9.26], [0.43, 2.55, 6.8], [0.61, 7.29, 4.81], [0.54, 5.2, 2.84], [0.35, 2.65, 1.8], [0.86, 10.37, 0.93], [2.32, 4.66, 7.67], [7.78, 4.62, 0.82], [8.84, 1.32, 3.57], [1.72, 1.73, 10.25], [4.76, 0.94, 6.55], [5.24, 9.14, 10.58], [3.77, 5.59, 10.1], [0.23, 7.78, 2.1], [9.49, 5.47, 4.84], [5.78, 3.98, 9.23], [2.03, 8.75, 8.19], [6.42, 0.54, 4.42], [4.85, 7.25, 2.7], [9.96, 8.58, 8.42], [3.58, 0.59, 4.1], [4.31, 0.8, 10.89], [2.41, 3.36, 3.58], [6.59, 4.93, 5.0]], "Ni": [[10.55, 10.82, 7.05], [8.53, 10.91, 5.7], [3.99, 10.24, 8.55], [4.64, 4.73, 3.16], [6.56, 9.74, 6.48], [9.85, 3.45, 10.44], [8.74, 8.66, 1.51], [7.32, 5.39, 7.6], [4.86, 6.88, 5.22], [5.99, 6.79, 9.43], [6.84, 0.21, 0.21], [6.36, 9.35, 1.95], [7.85, 2.0, 9.5], [4.27, 8.53, 6.77], [2.03, 0.54, 7.52], [7.17, 7.33, 3.98], [1.67, 6.44, 0.47], [8.49, 1.92, 1.06], [8.8, 8.14, 5.78], [4.94, 3.51, 6.86], [8.8, 1.91, 7.07], [6.11, 0.26, 8.84], [3.83, 3.22, 10.55], [10.28, 1.53, 8.93], [10.22, 10.07, 3.05], [4.24, 2.71, 1.92], [3.6, 4.84, 5.37], [8.8, 6.32, 2.42], [6.95, 2.52, 5.67], [10.88, 3.0, 4.28], [7.61, 7.89, 7.88], [3.11, 8.55, 4.45], [9.52, 4.01, 8.02], [7.93, 9.58, 3.83], [6.82, 7.06, 0.9], [8.6, 6.44, 9.82]], "P": [[6.59, 5.57, 2.66], [5.7, 8.81, 8.34], [6.52, 2.11, 7.76], [2.11, 6.68, 9.08], [8.21, 10.74, 1.91], [8.44, 3.99, 6.15], [0.74, 3.43, 8.94], [9.39, 7.96, 3.68], [10.49, 1.37, 0.19], [6.83, 7.02, 6.08], [3.2, 10.23, 6.1], [7.99, 4.32, 9.49], [0.36, 8.67, 6.59], [4.62, 7.12, 0.49], [1.61, 9.34, 2.96], [10.55, 1.02, 5.12]]}}, "density": {"method": "The volume that VASP's r²SCAN gave after the learned potential's quench.", "known_error": "Against 31 measured amorphous metals it was 3% high on average, and its root-mean-square error in a change was 9%.", "g_per_cm3": 10.9}, "resistivity": {"method": "Calculated by the Kubo–Greenwood formula, in r²SCAN without spin, by our plane-wave PAW DFT code, at 500 eV on a shifted 3×3×3 mesh. The formula's delta function is broadened to a half-width of 0.1 eV at 1/e of its height. The conductivity is averaged over the axes. The structure is VASP's relaxed one, with no thermal motion, so the temperature enters only by the Fermi function. Spin–orbit coupling, localisation beyond the cell, and a real sample's impurities, voids and surfaces are left out.", "known_error": "It narrowly missed our bar on 93 measured amorphous metals with under 40% of Mn, Fe and Co. It was about 10% low on average, and the root-mean-square error of the logarithm was 26% (32% among films), against 53% for one constant. By a split made afterwards, the 71 that are based on transition metals give 21% against 28%, with 83% of clearly different pairs in the right order, where our bar is 85%. All ten that measure over 300 µΩ cm came out at 0.4 to 0.7 of that. Only one of the 93 held nitrogen, and none was a boride or phosphide of an early transition metal.", "at_300_k_microohm_cm": 173.0, "at_other_broadenings_microohm_cm": {"0.05 eV": 194.0, "0.2 eV": 170.0, "0.4 eV": 172.0}, "notes_on_the_results": {"cautions": ["Among the checked alloys that were calculated at 100 to 200 µΩ cm, one constant did as well as this method (22%), so a small difference from another such alloy may not be real."]}}, "density_of_states": {"method": "Our sums over the same levels, in r²SCAN without spin, by our plane-wave PAW DFT code, each broadened by exp(−x²/s²) with s = 0.15 eV, and counting both spins.", "known_error": "It wasn't checked against measurements. A measured Sommerfeld coefficient is larger than the bare one, by the electrons' coupling to vibrations and spins.", "at_the_fermi_level_per_ev_and_atom": 0.55}, "run_times": ["r²SCAN ground state and Kubo–Greenwood sums in our DFT code (100 atoms): 198 s on 16 vCPUs (AMD EPYC)."]}